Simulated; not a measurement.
{"formula": "La2O2(CN2)", "space_group": "P-3m1", "property": "surface energy and band edges", "of": {"face": "(0 1 -1 1)", "termination": "O, with N at 0.40 Å beneath it as cut"}, "method": {"name": "r²SCAN on a slab, with HSE06 for the band edges that are marked so", "program": "dft", "known_error": "In our tests on ten faces, ionisation energies were on average 0.4 eV off in HSE06 and 0.8 in r²SCAN, and up to 1.1 and 1.7 too low (MgO), and seven faces' affinities 0.3 and 0.4 eV off on average, and up to 0.9 and 1.2; the surface energy is untested."}, "notes": ["The band edges are the crystal's own, and leave out the face's states in the gap.", "The cut breaks 5.5 La–N (2.72 Å) and 5.5 La–O (2.40 Å) bonds per nm², for the two new faces together.", "The slab is bare and stoichiometric. A learned potential (PET-OMat) chose its cut and starting positions, from which r²SCAN relaxed it, with its middle held. A reconstruction may have been missed.", "The remaining notes are on the crystal's structure and ground state.", "The gap in r²SCAN is typically 20 to 30% too narrow, by our tests."], "caution": "Some of these results are doubtful; see the notes after them.", "values": {"surface_energy_J_per_m2": 0.58, "ionisation_energy_eV": 5.38, "electron_affinity_eV": 1.31, "ionisation_energy_hse06_eV": 5.93, "electron_affinity_hse06_eV": 0.86, "gap_at_face_eV": 3.72, "filled_surface_states_above_valence_top_eV": 0.35, "tensile_surface_stress_averaged_over_directions_N_per_m": 0.8, "outer_atoms_move_out_from_slab_middle_A": {"O": -0.14}}, "structure": {"cell": {"a": 3.999, "c": 8.404}, "sites": [["La", "2d", "1/3", "2/3", 0.3173], ["C", "1a", 0, 0, 0], ["O", "2d", "1/3", "2/3", 0.6034], ["N", "2c", 0, 0, 0.1462]], "relaxed_in": "r²SCAN", "starting_structure": "a calculated one, made by putting other elements into a structure from the Materials Project or the Crystallography Open Database and relaxing it with the learned potential PET-OMat", "slab": {"atoms": 42, "thickness_A": 19.2, "surface_cell": {"a": 4.0, "b": 9.31, "gamma": 102.4}}}, "ground_state": {"method": "r²SCAN", "program": "dft", "energy_above_hull_meV_per_atom": 0, "magnetic_order": "none"}, "notes_on_the_results": {"notes": ["The surface stress isn't converged with thickness: a thinner slab gives 0.3 N/m."]}, "run_times": {"this_property": ["The learned potential PET-OMat, first guess at the structure, which DFT may not use (7 atoms): 12 s on 4 vCPUs (AMD EPYC).", "The learned potential PET-OMat, screening and relaxations of candidate slabs, 3 runs (at most 128 atoms): from 61 s (1 face) to 6.7 min (12 faces) on 16 vCPUs (AMD EPYC), summing to 9.7 min.", "r²SCAN relaxation in a fixed cell, 5 runs (cell with vacuum): from 7 s (21 atoms, 25 k-points, 2 steps) to 45 s (84 atoms, 9 k-points, 6 steps) on 16 vCPUs (AMD EPYC), summing to 2.4 min.", "r²SCAN relaxation in a fixed cell (14 atoms, 25 k-points, cell with vacuum, 4 steps): 10 s on 4 vCPUs (AMD EPYC).", "r²SCAN single point, 5 runs (cell with vacuum): from 12 s (28 atoms, 18 k-points) to 27 s (84 atoms, 9 k-points) on 16 vCPUs (AMD EPYC), summing to 96 s.", "r²SCAN single point, 7 runs: from 5 s (7 atoms, 108 k-points) to 19 s (28 atoms, 8 k-points, cell with vacuum) on 4 vCPUs (AMD EPYC), summing to 68 s.", "r²SCAN single point with band energies, 3 runs (cell with vacuum): from 9 s (21 atoms, 36 k-points, bands at 16 k-points) to 58 s (84 atoms, 9 k-points, bands at 15 k-points) on 16 vCPUs (AMD EPYC), summing to 1.8 min.", "r²SCAN single point with band energies, 2 runs (7 atoms, bands at 1 k-point): 4 s (75 k-points) and 5 s (81 k-points) on 4 vCPUs (AMD EPYC).", "HSE06 single point with band energies (7 atoms, 75 k-points, bands at 5 k-points): 11 s on 16 vCPUs (AMD EPYC).", "HSE06 single point, 3 runs (cell with vacuum): from 13 s (14 atoms, 16 k-points) to 73 s (56 atoms, 4 k-points) on 16 vCPUs (AMD EPYC), summing to 2.0 min.", "Together these used 4.8 vCPU-hours.", "These runs were for 3 cuts of its faces together."]}}